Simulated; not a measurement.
{"formula": "Y2Rh4Ge3Sb", "space_group": "P-4m2", "property": "electric field gradients and quadrupole couplings", "method": {"name": "r²SCAN", "program": "dft", "known_error": "In our tests on 74 crystals, 83 quadrupole couplings of various elements lay typically 10% from the measured ones, and within 25% four times in five, though small ones can be far off."}, "notes": ["The gradients are for atoms at rest. Vzz is the tensor's principal value of largest size. A coupling is the size of eQVzz/h, for the isotope's tabulated quadrupole moment Q (Stone, IAEA, INDC(NDS)-0833, 2021). A site's number counts its element's sites in the structure's order.", "Spin–orbit coupling is left out, which can move the gradients at and beside Sb. In our tests it moved some heavy elements' by next to nothing, and Bi's in Bi₂Se₃ by over half."], "caution": "Some of these results are doubtful; see the notes after them.", "values": {"sites": {"Y": {"Vzz_1e21_V_per_m2": 2.79, "asymmetry": 0.15}, "Rh1": {"Vzz_1e21_V_per_m2": 0.72, "asymmetry": 0.0}, "Rh2": {"Vzz_1e21_V_per_m2": 1.08, "asymmetry": 0.0}, "Rh3": {"Vzz_1e21_V_per_m2": -3.51, "asymmetry": 0.84}, "Ge1": {"Vzz_1e21_V_per_m2": -8.56, "asymmetry": 0.0, "isotope": "73Ge", "quadrupole_coupling_size_MHz": 40.6, "highest_NQR_line_MHz": 6.76}, "Ge2": {"Vzz_1e21_V_per_m2": -5.24, "asymmetry": 0.03, "isotope": "73Ge", "quadrupole_coupling_size_MHz": 24.9, "highest_NQR_line_MHz": 4.14}, "Sb": {"Vzz_1e21_V_per_m2": -14.0, "asymmetry": 0.0, "Vzz_axis": "along c", "isotope": "121Sb", "quadrupole_coupling_size_MHz": 184, "highest_NQR_line_MHz": 55.1}}}, "structure": {"cell": {"a": 4.211, "c": 10.312}, "sites": [["Y", "2g", 0, 0.5, 0.242], ["Rh", "1a", 0, 0, 0], ["Rh", "1b", 0.5, 0.5, 0], ["Rh", "2g", 0, 0.5, 0.6396], ["Ge", "1c", 0.5, 0.5, 0.5], ["Ge", "2g", 0, 0.5, 0.8731], ["Sb", "1d", 0, 0, 0.5]], "relaxed_in": "r²SCAN", "starting_structure": "a calculated one from the Alexandria database"}, "ground_state": {"method": "r²SCAN", "program": "dft", "energy_above_hull_meV_per_atom": 85, "magnetic_order": "none"}, "notes_on_the_results": {"notes": ["By Löwdin's projections, Sb's p orbital along the axis of Vzz holds 1.24 electrons, and the two across it 1.04 each on average. These counts move charge from anions to cations, so they compare only between sites with like neighbours, and to about 0.03 electron. In our tests an imbalance of under 0.2 electron followed the gradient poorly.", "At Y, Rh1, Rh2, Rh3, Ge1 and Ge2, a coarser mesh of k-points may change the gradient by up to a quarter, or by 0.04 × 10²¹ V/m² where it is small.", "Where the asymmetry is near 1, Vzz's sign and axis say little."]}, "run_times": {"this_property": ["r²SCAN single point with electric field gradients (10 atoms, 2,250 k-points): 52 s on 16 vCPUs (Intel Xeon).", "r²SCAN single point with electric field gradients (10 atoms, 968 k-points): 74 s on 4 vCPUs (Intel Xeon).", "r²SCAN single point (10 atoms, 486 k-points): 88 s on 4 vCPUs (Intel Xeon).", "Together these used 25 vCPU-minutes."]}}